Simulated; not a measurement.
{"material": "R-3c Zr₃O(10-11) on Pnma Nb₂C(011)", "family": "joints between two conductors", "design": {"substrate": "Nb2C", "film": "Zr3O", "fit": 1}, "method": "One abrupt interface between two stoichiometric slabs in vacuum, at 0 K, with the film strained to the substrate. Indices are on the axes of each space group's standard setting. Each crystal was relaxed beforehand in r²SCAN+rVV10 in VASP. The learned potential PET-MAD ranked its faces and endings, and with D3 chose the arrangement, and but for magnetic metals and some other magnets set the film's thinning and inner displacements and each slab's far face, which DFT holds as they are. r²SCAN+rVV10 in our DFT code (PAW, 480 eV, dipole correction) relaxed up to 6 Å on each side of the interface, and the same atoms of each slab alone, for up to three pairs of endings. The values are those of the pair with the highest work of separation less the cost of its two cuts, which is the potential's less what the bare slabs gain in DFT.", "check_against_measurements": {"summary": "The works were compared with published values for 30 pairs. The 6 pairs of solid elements, whose values rest on estimated surface energies, were 0.27 J/m² off (root mean square), but the 24 of a metal on a carbide, nitride or boride, mostly measured as liquid drops and then raised by 28% (the median by which the solid metals' calculated surface energies exceed their liquids' measured surface tensions), were 1.3 J/m² too high on average, and their differences hardly beat predicting none (1.15 against 1.26 J/m²). The work functions of 41 faces, nearly all of elements, were 0.31 eV off, and 0.11 eV too low on average. Works between other compounds, and the distance, are unchecked. About a fifth of the library was added after this comparison: most of its magnets, ordered alloys and semimetals, every crystal of over 24 atoms, and those with Pr, Nd or a noble gas.", "properties": {"work of separation": {"bar": "missed, with an error in a change of 1.18 J/m², against a bar of 0.45 and 1.44 for predicting no change", "least_change_taken_as_resolved": "1.45 J/m²"}, "contact potential": {"bar": "missed, with an error in a change of 0.41 eV, against a bar of 0.30 and 0.82 for predicting no change", "least_change_taken_as_resolved": "0.45 eV"}}}, "warnings": ["Nothing tests how far the two crystals would react in time, or whether this interface could be grown. Other faces, endings or oxygen contents can give very different values."], "caution": "Some of these results are doubtful; see the notes after them.", "substrate": {"formula": "Nb2C", "space_group": "Pnma", "lattice_lengths_A": [10.951, 3.088, 4.964], "face": "(011)", "cells_in_the_ending": 1, "outer_planes_before_relaxing": "Nb₂, C₂ at 0.6 Å, Nb₄ at 1.3 Å, C₂ at 1.9 Å (the cut goes through a plane of Nb₄, and leaves it partly filled, with Nb₂)", "on_the_relaxed_bare_face": "each element's outermost atom lies at a depth of 0.0 Å for Nb and 0.3 Å for C", "bare_work_function_eV": 3.9}, "film": {"formula": "Zr3O", "space_group": "R-3c", "lattice_lengths_A": [5.644, 5.644, 15.541], "face": "(10-11)", "cells_in_the_ending": 1, "outer_planes_before_relaxing": "Zr, O at 0.4 Å, Zr at 0.9 Å, Zr at 1.6 Å", "on_the_relaxed_bare_face": "each element's outermost atom lies at a depth of 0.0 Å for Zr and 0.2 Å for O", "note": "The lattice lengths are the unstrained crystal's, and the bare levels the strained film's.", "bare_work_function_eV": 3.16}, "fit": "2 cells of Zr₃O(10-11) on 1 of Nb₂C(011), with [1-210] along [01-1], in 64.0 Å² and 100 atoms; the film is strained by +3.6% and +0.8% in the plane and −1.8% along its normal", "values": {"work_of_separation_J_per_m2": 3.38, "shortest_distance_across_A": 2.17, "contact_potential_eV": -0.73}, "standard_errors": {"work_of_separation_J_per_m2": 0.02, "contact_potential_eV": 0.02, "shortest_distance_across_A": 0.03}, "definitions": {"work_of_separation_J_per_m2": "The energy to part the interface into two relaxed slabs, with the film still strained.", "shortest_distance_across_A": "The shortest distance between an atom of the substrate and one of the film.", "contact_potential_eV": "The film's work function less the substrate's, on the bare faces that join.", "standard_errors": "Rough allowances for tied endings, a field in a slab, charge in r²SCAN's bands or a semimetal's gap on the k-mesh. They aren't statistical, and leave out the method's own error."}, "search": ["the learned potential PET-MAD, with D3's dispersion, relaxed 48 placings of 3 pairs of endings, and has a work of separation of 3.59 J/m² for this one", "Nb₂C ends, before relaxing and in one cell of its face, in Nb₂, C₂ at 0.6 Å, Nb₄ at 1.3 Å, C₂ at 1.9 Å (the cut goes through a plane of Nb₄, and leaves it partly filled, with Nb₂)", "Zr₃O ends, before relaxing and in one cell of its face, in Zr, O at 0.4 Å, Zr at 0.9 Å, Zr at 1.6 Å"], "other_endings": ["in the same DFT with Zr₃O ending in Zr, Zr at 0.7 Å, O at 1.2 Å, Zr at 1.6 Å, which ranks 0.05 J/m² behind: contact potential −0.69 eV and work of separation 3.34 J/m², with a bare work function of 3.20 eV for Zr₃O and Zr–C nearest across (its joined cell's furthest atom, of Zr, moved 1.79 Å; less sure, for a rearranged joined cell)", "in the same DFT with Zr₃O ending in O, Zr at 0.4 Å, Zr at 1.2 Å, Zr at 1.9 Å, which ranks 0.37 J/m² behind: contact potential −0.19 eV and work of separation 3.18 J/m², with a bare work function of 3.70 eV for Zr₃O and O–Nb nearest across (its joined cell's furthest atom, of Zr, moved 1.08 Å)", "another pair of endings ties with the first, in this ranking or in the potential's alone, so its values could have come first"], "bonding": "shortest distance across 2.17 Å (O–Nb, the film's atom first); contacts within 1.17 times their covalent radii and 0.7 Å of both atoms' shortest: O–Nb 3.1 per nm² at 2.17–2.28 Å, Zr–C 6.2 per nm² at 2.21–2.36 Å, Zr–Nb 7.8 per nm² at 2.66–3.72 Å", "structure": {"cell_A": [[5.846, 0.0, 0.0], [0.0, 10.951, 0.0], [0.0, 0.0, 38.4]], "symbols": "Nb Nb C C Nb Nb Nb Nb C C Nb Nb Nb Nb C C Nb Nb Nb Nb C C Nb Nb Nb Nb C C Nb Nb Nb Nb C C Nb Nb Nb Nb C C Nb Nb Nb Nb C C Nb Nb Nb Nb C C Nb Nb Nb Nb C C Nb Nb Zr Zr O Zr Zr Zr O Zr Zr Zr O Zr Zr Zr O Zr Zr Zr O Zr Zr Zr O Zr Zr Zr O Zr Zr Zr O Zr Zr Zr O Zr Zr Zr O Zr", "substrate_atoms": 60, "positions_from_the_learned_potential_A": [[3.92, 8.67, 7.25], [1.0, 7.76, 7.24], [4.96, 6.78, 7.54], [2.04, 9.65, 7.54], [2.97, 0.43, 8.31], [0.05, 5.05, 8.31], [0.17, 10.44, 8.27], [3.09, 5.98, 8.27], [4.08, 4.09, 8.78], [1.15, 1.38, 8.78], [5.1, 2.23, 9.43], [2.17, 3.24, 9.43], [2.23, 8.68, 9.62], [5.15, 7.74, 9.62], [3.25, 6.8, 10.22], [0.33, 9.62, 10.22], [1.34, 0.49, 10.86], [4.27, 4.98, 10.86], [4.27, 10.46, 10.8], [1.35, 5.96, 10.8], [2.36, 4.11, 11.42], [5.28, 1.37, 11.42], [3.39, 2.23, 12.06], [0.47, 3.24, 12.06], [0.57, 8.71, 12.17], [3.5, 7.72, 12.17], [1.61, 6.84, 12.8], [4.53, 9.59, 12.8], [5.52, 0.5, 13.42], [2.6, 4.97, 13.42], [2.63, 10.45, 13.44], [5.55, 5.98, 13.44], [0.7, 4.11, 14.06], [3.63, 1.36, 14.06], [1.73, 2.22, 14.67], [4.66, 3.24, 14.66], [4.76, 8.72, 14.79], [1.84, 7.72, 14.79], [5.8, 6.85, 15.43], [2.87, 9.58, 15.44], [3.88, 0.48, 16.06], [0.96, 4.99, 16.06], [0.96, 10.44, 16.06], [3.89, 6.01, 16.03], [4.9, 4.14, 16.62], [1.98, 1.34, 16.65], [0.08, 2.23, 17.23], [3.03, 3.22, 17.19], [3.1, 8.71, 17.47], [0.17, 7.75, 17.45], [4.11, 6.87, 18.06], [1.18, 9.62, 18.07], [2.19, 0.51, 18.64], [5.05, 5.01, 18.56], [5.14, 10.49, 18.73], [2.2, 6.03, 18.69], [3.22, 4.08, 19.15], [0.32, 1.36, 19.23], [4.27, 2.18, 19.82], [1.24, 3.4, 19.57], [3.9, 2.25, 31.16], [4.79, 10.26, 30.36], [2.82, 0.66, 30.21], [0.86, 1.78, 29.79], [1.98, 9.83, 29.14], [3.79, 1.4, 28.27], [5.73, 2.58, 27.91], [4.72, 9.22, 27.5], [0.73, 0.8, 26.79], [1.83, 8.84, 26.03], [5.73, 10.04, 25.64], [3.77, 0.25, 25.17], [1.93, 2.83, 24.4], [0.88, 10.76, 23.75], [2.76, 1.03, 23.27], [4.67, 2.33, 23.01], [3.85, 10.51, 21.91], [1.3, 1.45, 21.4], [5.51, 3.25, 21.24], [1.5, 8.9, 20.17], [0.97, 7.73, 31.16], [1.87, 4.79, 30.36], [5.74, 6.14, 30.21], [3.79, 7.25, 29.79], [4.91, 4.35, 29.14], [0.86, 6.88, 28.27], [2.8, 8.06, 27.91], [1.79, 3.74, 27.5], [3.66, 6.27, 26.79], [4.76, 3.36, 26.03], [2.8, 4.53, 25.63], [0.88, 5.73, 25.3], [4.95, 8.31, 24.47], [3.89, 5.49, 23.91], [5.82, 6.6, 23.51], [1.96, 7.73, 23.07], [0.48, 5.1, 21.99], [4.45, 7.54, 20.27], [3.17, 8.58, 21.55], [3.37, 4.61, 21.27]], "relaxed_positions_A": [[3.92, 8.67, 7.25], [1.0, 7.76, 7.24], [4.96, 6.78, 7.54], [2.04, 9.65, 7.54], [2.97, 0.43, 8.31], [0.05, 5.05, 8.31], [0.17, 10.44, 8.27], [3.09, 5.98, 8.27], [4.08, 4.09, 8.78], [1.15, 1.38, 8.78], [5.1, 2.23, 9.43], [2.17, 3.24, 9.43], [2.23, 8.68, 9.62], [5.15, 7.74, 9.62], [3.25, 6.8, 10.22], [0.33, 9.62, 10.22], [1.34, 0.49, 10.86], [4.27, 4.98, 10.86], [4.27, 10.46, 10.8], [1.35, 5.96, 10.8], [2.36, 4.11, 11.42], [5.28, 1.37, 11.42], [3.39, 2.23, 12.06], [0.47, 3.24, 12.06], [0.57, 8.71, 12.17], [3.5, 7.72, 12.17], [1.61, 6.84, 12.8], [4.53, 9.59, 12.8], [5.52, 0.5, 13.42], [2.6, 4.97, 13.42], [2.63, 10.45, 13.44], [5.55, 5.98, 13.44], [0.7, 4.11, 14.06], [3.63, 1.36, 14.06], [1.73, 2.22, 14.67], [4.66, 3.25, 14.66], [4.77, 8.73, 14.79], [1.85, 7.71, 14.79], [5.8, 6.85, 15.43], [2.88, 9.59, 15.43], [3.89, 0.48, 16.05], [0.96, 5.0, 16.05], [0.98, 10.44, 16.05], [3.89, 6.01, 16.04], [4.89, 4.15, 16.63], [1.98, 1.34, 16.65], [0.08, 2.24, 17.25], [3.02, 3.24, 17.21], [3.1, 8.71, 17.46], [0.16, 7.76, 17.44], [4.1, 6.87, 18.07], [1.18, 9.62, 18.06], [2.2, 0.49, 18.63], [5.05, 5.03, 18.57], [5.13, 10.47, 18.72], [2.17, 6.0, 18.7], [3.24, 4.1, 19.16], [0.31, 1.34, 19.23], [4.28, 2.19, 19.82], [1.29, 3.33, 19.62], [3.9, 2.18, 31.16], [4.8, 10.19, 30.37], [2.83, 0.59, 30.22], [0.87, 1.71, 29.8], [1.99, 9.76, 29.15], [3.8, 1.33, 28.28], [5.74, 2.52, 27.91], [4.72, 9.15, 27.51], [0.74, 0.73, 26.8], [1.84, 8.77, 26.04], [5.74, 9.97, 25.64], [3.81, 0.19, 25.17], [1.98, 2.73, 24.43], [0.89, 10.73, 23.78], [2.78, 1.01, 23.23], [4.69, 2.33, 22.99], [3.89, 10.52, 21.91], [1.27, 1.34, 21.38], [5.53, 3.26, 21.24], [1.53, 8.89, 20.19], [0.98, 7.66, 31.16], [1.88, 4.72, 30.37], [5.75, 6.07, 30.22], [3.79, 7.18, 29.8], [4.92, 4.28, 29.15], [0.87, 6.81, 28.28], [2.81, 7.99, 27.91], [1.8, 3.67, 27.51], [3.67, 6.21, 26.8], [4.77, 3.29, 26.04], [2.82, 4.44, 25.63], [0.93, 5.63, 25.29], [5.0, 8.22, 24.47], [3.93, 5.42, 23.91], [5.89, 6.52, 23.56], [2.0, 7.68, 23.06], [0.44, 5.16, 21.9], [4.5, 7.55, 20.29], [3.18, 8.59, 21.56], [3.35, 4.65, 21.29]], "largest_force_eV_per_A": 0.075}, "notes_on_the_results": {"warnings": ["The joined cell has rearranged, moving an atom of Zr in Zr₃O by 1.2 Å, and another search could end elsewhere.", "The crystals have begun to react or mix, and the values include that. These atoms have lost at least half of their shortest bonds to their own crystal, and are bonded to the other: 1 Zr of Zr₃O (from O to C)."]}, "run_times": ["structure search with the learned potential PET-MAD and D3 (100 atoms): 208 s on 16 vCPUs (Intel Xeon).", "r²SCAN+rVV10 relaxation of a slab in our DFT code, 7 runs (40 to 100 atoms): 59 to 792 s each on 16 vCPUs (Intel Xeon).", "r²SCAN+rVV10 single point of a slab in our DFT code, 7 runs (40 to 100 atoms): 51 to 304 s each on 16 vCPUs (Intel Xeon)."]}